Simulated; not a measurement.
{"film": "Rh", "face": "Rh(111)", "precursor": "Rh(CH2CHCH2)(CO)2", "co_reactants": ["H2O2"], "about": "A calculated cycle of thermal atomic layer deposition (ALD), in growth on one face of the film itself, so it says nothing of nucleation on another material. Its values are calculated, and use a measurement only where they say so. The precursor and the process may never have been tried, and volatility wasn't calculated. * marks an adsorbed species, (g) a gas and (s) a solid. Formulas show which atoms are joined, and no multiple bonds.", "caveat": "In rev-vdW-DF2's tests of this slab with Cl, CO and an adatom, a finer k-mesh than the energies' moved an energy of adsorption by up to 0.01 eV (0.6%), a wider cell (where the site was the same) by 0.04 eV (2.1%), and more held layers by 0.06 eV (3.0%), where the percentages are of those energies' mean size. The clean slab has no moment in rev-vdW-DF2, but r²SCAN+rVV10 has a magnetic state that is 3 meV an atom lower, which isn't used.", "series": ["Thermal ALD on Rh(111) with H2O2, in which the metal's precursor changes", "Thermal ALD on Rh(111) from Rh(CH2CHCH2)(CO)2, in which the co-reactant changes", "Thermal ALD from Rh(CH2CHCH2)(CO)2 and H2O2, in which the film or its face changes"], "conditions": "Rh(CH2CHCH2)(CO)2 at 10 Pa for 2 s, then H2O2 at 100 Pa for 10 s, each followed by 5 s in vacuum.", "method": {"slab": "The slab was cut from the crystal at rev-vdW-DF2's lattice (a = 3.811 Å), and is 6.6 Å thick, with its lowest 50% of atoms held.", "dft": "Plane-wave PAW DFT in our DFT code. Each adsorbed fragment and each step was calculated alone on a slab about 11 to 14 Å wide. Learned potentials proposed poses and paths, and rev-vdW-DF2 gave the structures and the adsorbates' harmonic vibrations. r²SCAN+rVV10, optB88-vdW and RPBE are single points on those. optB88-vdW is close kin to rev-vdW-DF2, so their agreement shows little. RPBE has no dispersion, and can leave a molecule unbound on those structures, which acts as a false barrier to its landing, so its kinetics means little for bulky precursors.", "network": "The steps were listed by rule: the loss of each ligand, the scissions of small fragments, chosen transfers of H and of ligands, and the ways to volatile products. A step outside that list may be faster. A metal complex or silane that any of our cycles doses is taken only in the pose in which it lands, even where a step makes it on the face. Some have a form that is lower by 0.2 to about 2 eV, so such a step can be far too slow. A larger ligand breaks down only by the one or two routes that a rough search with the learned potential PET-MAD found easiest, and takes H in one order. That choice matters: for one Ru precursor, adding other cycles' carbon fragments cut the growth 7 to 600 times, and the precursor's own deposition thousands of times.", "rates": "Harmonic transition-state theory, on the adsorbates' own modes less a saddle's lowest, with those under 50 cm⁻¹ raised to that, and ideal gases with their full entropy. There's no tunnelling, and equivalent paths count once. Diffusion and a molecule's landing in its adsorbed state are assumed to have no barrier. An atom joins or leaves a solid, with no barrier, as a bare adatom. On a flat face a lone one usually lies well above the solid, so the last ligand may leave more easily at a real step or island. A metal atom can also do so with one of the face's O, as at a kink, and in a further run with one halogen. Either can give etching, which may or may not be real. Where DFT's layers of a compound film's own elements, or of Al or Zn, gather into islands, atoms also pass straight between those and the solids, which can speed etching as well as growth, though a step's values are a lone adatom's. Other atoms first have to leave theirs.", "simulation": "Our own mean-field rate equations, with 15 sites a nm² and nothing fitted to measurements, ran from the clean face for up to 100 cycles. Residues can go on building up for thousands, so even a growth that isn't marked as still changing may later fall, or stop. By-products never return, one with a metal, Si or B but no C or H leaves no faster than its vapour pressure in that functional allows (where it isn't also a reactant, and the calculated solids and 100 Pa of O2 can make it up; RPBE's is often many powers of ten above the others', and can give false etching), and the face keeps its structure. In a cycle, residues stay on top and block the face, and a solid that their chemical potentials favour is only noted. The precursor was also run by itself, on the steps that all its cycles on this face share, and once more with its metal's carbides, nitrides, oxides and phosphides free to grow and one atomic layer of the film within reach. Any carbon of its own can also become graphite, with no barrier, in a third such run, and in no other. In those three its own O, and its N except on a nitride, are crowded as its other fragments are. No other solid has a surface of its own, so the model can miss the growth of an oxide that ends a real window. The cycles ended sooner only where they repeated exactly, or were very slow to integrate. Any others are marked as still changing if their deposit varied by over 5% plus 0.005 atoms a nm² in the last 30, unless they swing. A swing's mean can depend on the time steps. Bare foreign adatoms that are under 1e-20 a site name no solid, unless the face also holds islands of them, or bare carbon chains.", "crowding": "A fragment's binding weakens as in DFT's layers of it, or of one with the same two or more atoms other than H, and steeply beyond the densest, which a small cell can make too sharp for a large ligand. Any other, and NH3, is raised by the layer's spreading pressure times its van der Waals footprint, and if it's volatile by at most its binding. Any attraction in DFT's layers is left out, unless single atoms gather into islands. A gas with a calculated vapour pressure counts as volatile above 1e-4 Pa, a sharp switch that can itself start or stop the growth. Only this cycle's own layers lend their curves, so another cycle on this face may crowd the same fragment differently. A molecule that may lie on top of the layer takes almost no room, so one that evaporates slowly can pile up past a layer. A metal complex's saddle is raised as its reactants are, and any other by the mean of its two sides. There are no hydrogen bonds between unlike species, so NH3 and H2O are hindered too much. In 5678 of our rev-vdW-DF2 calculations of a fragment or a saddle in a layer of another, made after this rule was chosen, the mean rise was 0.52 eV, and 0.80 eV by this rule, whose mean error was 0.50 eV (77% of the rises' mean size). 40% of those layers were of O, CO, Cl or F, and 75% on pure metals. A full layer can jam, since a step's products need their whole size in it, which can give a false lack of growth. Growth can be very sensitive to those sizes: making one residue 7% smaller cut one cycle's a hundredfold, and giving fragments that differ only in H their own sizes, in place of one, moved some onsets by over 200 K, in several functionals alike. The model also assumes that H crowds only H, that bare metal atoms crowd only each other, that a co-reactant's own O, N, halogen, Si, B, Al or Zn species crowd only each other (but for O beside a halide or oxide precursor), and that all the rest crowd each other. In DFT's layers those groups do crowd each other. The assumption stands in for a real layer's defects and for reactions on top of it, so the groups' amounts can add up to more than a real face holds. One further run has a single group. Where a layer was calculated in two cells, and its lone fragment binds more strongly in the wider one than in the narrower, that gain is left out, as is any smaller repulsion."}, "checks_against_measurements": ["This model missed our pass mark against published processes (70% of each outcome right, and temperatures within 50 K, better than guessing their median and 75% in order). So did an earlier version, whose cases guided its changes. It ran at its own doses, on flat faces, and is fitted to no case, but wasn't built blind to any. Growth counted, self-limited or not, at any temperature that the paper tried, unless one foreign solid stayed favoured. The figures are rev-vdW-DF2's. Its new cases are too few for a pass. Of 6 processes that grew the metal, it grew it in 3, but all of those are just old cases with one more dose. In 6 that grew an oxide or a nitride, it grew no metal, but nothing else either. For 7 precursors, its temperatures of decomposition were a mean 219 K from the published ones (42% of the absolute temperature; +162 K with its sign), or 120 K (23%; +40 K) if their carbon can become graphite, against 85 K for guessing their median. Many of the published ones are only upper bounds, and one is disputed. On the old cases, which are no test of the changes, it grew the metal in 19 of the 24 that did (RPBE in 4, and rev-vdW-DF2 in 2 if every adsorbate crowds every other), and wrongly in 3 of the 11 that didn't. It was off by 78 K (16%; +58 K) in 18 lowest reported temperatures of growth, against 47 K for guessing, and by 267 K (50%; +255 K) in 8 of decomposition, or 126 K (24%; +37 K) with graphite, against 86 K. Temperatures outside 50 to 650 °C count as those ends, and without graphite 9 of the 15 precursors didn't decompose below 650 °C. Most of the processes that grew the metal burn the ligands of Ru, Rh or Ir, and none confirms the model's growth from a chloride, or of a silicide or an aluminide.", "Against the tabulated enthalpies of 26 whole reactions of 12 precursors (halides, carbonyls and RuO₄), for each molecule of precursor, the mean absolute error was 1.57 eV (47% of the mean size) in rev-vdW-DF2, 1.59 (47%) in r²SCAN+rVV10, 1.94 (57%) in optB88-vdW and 1.76 (52%) in RPBE. Every one was too far uphill in every method, so the methods' spread doesn't show this error. VASP repeated three of them in all but RPBE, and was a further 0.05 to 0.36 eV uphill (2% to 13% of the error). In rev-vdW-DF2, 93 differences between them of over 0.3 eV (5.1 on average) were 15% off, and 95% had the right sign. So rev-vdW-DF2 missed our pass mark (0.5 eV and 15%). For 3 that burn two precursors' ligands, the mean absolute error was 5.53 eV (8.9% of the mean size) in rev-vdW-DF2, 4.46 (7.1%) in r²SCAN+rVV10, 5.67 (9.1%) in optB88-vdW and 4.88 (7.8%) in RPBE. So rev-vdW-DF2 missed our pass mark (the same).", "Against 15 barriers of small molecules on Ru, Rh, Ir and NiAl, derived from measurements (three are those of functionals that match molecular beams, one of them RPBE), the mean absolute error was 0.41 eV (46% of the mean size) in rev-vdW-DF2, 0.50 (55%) in r²SCAN+rVV10, 0.35 (39%) in optB88-vdW and 0.16 (18%) in RPBE. On average rev-vdW-DF2 put the 7 from the gas 0.56 eV (77%) too low, the 5 splittings on the surface 0.29 eV (31%) too low and the 3 recombinations 0.28 eV (22%) too high. In rev-vdW-DF2, 29 differences between them of over 0.2 eV (0.87 on average) were 58% off, and 86% had the right sign. So rev-vdW-DF2 missed our pass mark (0.2 eV and 25%, with differences under 50% off and 85% right in sign). RPBE met it. Trends between faces are barely tested. No measured case had a halogen, a precursor or a large ligand, or was on Mo or a silicide.", "Against 9 binding energies of H, O and small molecules on Ru, Rh and Ir, derived from measurements, the mean absolute error was 0.33 eV (29% of the mean size) in rev-vdW-DF2, 0.49 (43%) in r²SCAN+rVV10, 0.33 (29%) in optB88-vdW and 0.29 (25%) in RPBE. In rev-vdW-DF2, all of them were too strong. RPBE's error is mostly that of NH₃ and two alkanes, which it binds too weakly or not at all. In rev-vdW-DF2, 7 differences between them of over 0.2 eV (0.61 on average) were 25% off, and 100% had the right sign. So rev-vdW-DF2 missed our pass mark (0.2 eV and 25%, with differences under 50% off and 85% right in sign). Trends between faces are barely tested. No measured case had a halogen, a precursor or a large ligand, or was on Mo or a compound."], "this_network": {"fragments": 62, "steps": {"with a saddle": 119, "with no saddle on their lowest proposed path": 1, "with an estimated top": 4, "left out for want of a value": 1}, "layers": 11, "left_out": ["CH2* + O* → CH* + OH*"]}, "how_steps_are_given": "Each functional's list is the reaction energy and the barrier (electronic, in eV), and log10 of the rate constant per second at 200, 300 and 400 °C. All are for the bare face, and count from reactants that lie apart, so crowding changes them. A rate is the constant times each reactant's coverage, and a landing's is for one site at its dose's pressure. The bonds and the prefactor are rev-vdW-DF2's, and the prefactor goes with the electronic barrier at 300 °C. The lists of fastest steps rank only scissions, chosen transfers and desorption, and not additions or most other reverse steps, which may be faster.", "cycle": {"simulation": "rev-vdW-DF2's at 225 °C", "outcome": "self-limited growth", "its last cycle's balance for each Rh atom, to two figures, without traces but with side reactions, which an endless supply of gas can make huge": "Rh(CH2CHCH2)(CO)2(g) + 14 H2O2(g) → Rh(s) + 3.9 CO2(g) + 0.095 C2H2(g) + 0.92 CO(g) + 2.8 H2(g) + 4.1 O2(g) + 14 H2O(g)", "route": "One closed route along that cycle's net flows, for one unit of Rh. Others run beside it, so its net reaction needn't be the balance.", "net": {"reaction": "Rh(CH2CHCH2)(CO)2(g) + 21/2 H2O2(g) → Rh(s) + 5 CO2(g) + 13 H2O(g)", "electronic energy, and free energy at 200, 300 and 400 °C with each gas at 1 bar, in eV": {"rev-vdW-DF2": [-33.88, -37.91, -38.72, -39.5], "r²SCAN+rVV10": [-35.11, -39.14, -39.94, -40.72], "optB88-vdW": [-33.73, -37.76, -38.57, -39.35], "RPBE": [-34.29, -38.31, -39.12, -39.9]}, "agreement": "The functionals agree on the sign at 300 °C, where they differ by up to 1.37 eV, or 4% of its mean size.", "by_other_methods": {"about": "Enthalpy at 298 K, partly from measurement. The gases and the solid's free atoms are in each method, in Gaussians, with rev-vdW-DF2's vibrations. The atoms condense by their elements' measured enthalpies of sublimation (CRC Handbook, 2000), and a compound forms from its elements in rev-vdW-DF2. It has no spin–orbit coupling, whose lowering of a heavy atom would put deposition further downhill. No rate or simulation uses it. Against the tabulated enthalpies of 12 reductions of gaseous halides and oxides by H₂, the mean absolute error was 0.46 eV (20% of the mean size) in ωB97M-V, 0.55 (23%) in ωB97M(2) and 0.35 (15%) in CCSD(T). So ωB97M-V missed our pass mark (0.5 eV and 15%). On the 26 reactions by which the slabs' methods were checked, the mean absolute error was 0.72 eV (21% of the mean size) in ωB97M-V, 0.85 (25%) in ωB97M(2) and 0.32 (9.4%) in CCSD(T). On the 3 that burn ligands, the mean absolute error was 1.68 eV (2.7% of the mean size) in ωB97M-V, 1.68 (2.7%) in ωB97M(2) and 0.32 (2.1%) in CCSD(T) (on the 1 that gave a value). No scored case had Rh or Ir.", "enthalpy_at_25_°C_eV": {"CCSD(T)": -36.19, "ωB97M-V": -36.06, "ωB97M(2)": -36.02}}}, "doses": [{"dose": "Rh(CH2CHCH2)(CO)2", "sum": "Rh(CH2CHCH2)(CO)2(g) + 4 O* → Rh(s) + 2 CO2(g) + CCHC* + 2 H2O(g)", "steps": [{"step": "Rh(CH2CHCH2)(CO)2(g) → Rh(CH2CHCH2)(CO)2*", "rev-vdW-DF2": [-3.27, 0.0, 3.8, 3.7, 3.7], "r²SCAN+rVV10": [-3.78, 0.0, 3.8, 3.7, 3.7], "optB88-vdW": [-3.25, 0.0, 3.8, 3.7, 3.7], "RPBE": [-1.63, 0.0, 3.8, 3.7, 3.7]}, {"step": "Rh(CH2CHCH2)(CO)2* → Rh(CH2CHCH)(CO)2* + H*", "rev-vdW-DF2": [-0.18, 0.69, 6.8, 7.7, 8.4], "r²SCAN+rVV10": [-0.32, 0.57, 8.0, 8.7, 9.3], "optB88-vdW": [-0.02, 0.89, 4.6, 5.9, 6.8], "RPBE": [0.27, 1.21, 1.2, 3.1, 4.5], "bonds_at_the_saddle": "C–H 1.56 Å", "log10_prefactor": 13.8}, {"step": "Rh(CH2CHCH)(CO)2* → Rh(CO)2* + CH2CHCH*", "note": "Its top is the highest of several saddles.", "rev-vdW-DF2": [0.06, 7.0, 8.2, 9.0], "r²SCAN+rVV10": [0.01, 0.66, 6.9, 8.0, 8.8], "optB88-vdW": [0.12, 0.65, 6.9, 8.1, 8.9], "RPBE": [0.15, 0.61, 7.3, 8.4, 9.2], "bonds_at_the_saddle": "Rh–C 3.49 Å", "log10_prefactor": 13.8}, {"step": "Rh(CO)2* → Rh(CO)* + CO*", "rev-vdW-DF2": [0.16, 0.29, 10.0, 10.6, 11.0], "r²SCAN+rVV10": [0.25, 0.35, 9.4, 10.1, 10.5], "optB88-vdW": [0.13, 0.24, 10.6, 11.0, 11.4], "RPBE": [0.0, 0.12, 11.8, 12.0, 12.2], "bonds_at_the_saddle": "Rh–O 3.14 Å", "log10_prefactor": 13.1}, {"step": "CH2CHCH* → CH2CHC* + H*", "rev-vdW-DF2": [-0.22, 0.32, 10.7, 11.1, 11.4], "r²SCAN+rVV10": [-0.28, 0.3, 10.9, 11.3, 11.5], "optB88-vdW": [-0.15, 0.4, 9.9, 10.4, 10.8], "RPBE": [-0.17, 0.38, 10.1, 10.6, 11.0], "bonds_at_the_saddle": "C–H 1.57 Å", "log10_prefactor": 13.9}, {"step": "CH2CHC* → CHCHC* + H*", "rev-vdW-DF2": [0.02, 0.55, 8.4, 9.2, 9.8], "r²SCAN+rVV10": [-0.09, 0.49, 9.1, 9.8, 10.3], "optB88-vdW": [0.13, 0.66, 7.2, 8.2, 9.0], "RPBE": [0.15, 0.68, 7.0, 8.1, 8.9], "bonds_at_the_saddle": "C–H 1.58 Å", "log10_prefactor": 14.1}, {"step": "CHCHC* → CCHC* + H*", "rev-vdW-DF2": [0.23, 0.75, 6.4, 7.6, 8.4], "r²SCAN+rVV10": [0.19, 0.75, 6.4, 7.6, 8.4], "optB88-vdW": [0.32, 0.84, 5.5, 6.8, 7.8], "RPBE": [0.29, 0.81, 5.8, 7.1, 8.0], "bonds_at_the_saddle": "C–H 1.63 Å", "log10_prefactor": 14.2}, {"step": "Rh(CO)* → Rh* + CO*", "rev-vdW-DF2": [0.14, 0.35, 9.2, 9.9, 10.3], "r²SCAN+rVV10": [0.17, 0.31, 9.6, 10.2, 10.6], "optB88-vdW": [0.18, 0.34, 9.3, 9.9, 10.4], "RPBE": [0.25, 0.42, 8.5, 9.3, 9.8], "bonds_at_the_saddle": "Rh–C 2.54 Å", "log10_prefactor": 12.9}, {"step": "Rh* → Rh(s)", "reaction_energy_eV": {"rev-vdW-DF2": -1.55, "r²SCAN+rVV10": -1.62, "optB88-vdW": -1.47, "RPBE": -1.36}}, {"step": "CO* + O* → CO2*", "times": "2", "rev-vdW-DF2": [0.95, 1.43, -2.1, 0.6, 2.5], "r²SCAN+rVV10": [1.12, 1.54, -3.2, -0.3, 1.7], "optB88-vdW": [0.86, 1.39, -1.6, 1.0, 2.9], "RPBE": [0.38, 1.36, -1.2, 1.3, 3.1], "bonds_at_the_saddle": "O–C 1.78 Å", "log10_prefactor": 13.2}, {"step": "CO2* → CO2(g)", "times": "2", "rev-vdW-DF2": [0.17, 0.17, 12.3, 12.4, 12.5], "r²SCAN+rVV10": [0.27, 0.27, 11.3, 11.6, 11.8], "optB88-vdW": [0.23, 0.23, 11.7, 11.9, 12.1], "RPBE": [-0.11, 0.0, 13.0, 13.1, 13.1], "log10_prefactor": 14.0}, {"step": "H* + O* → OH*", "times": "4", "rev-vdW-DF2": [0.29, 1.29, 0.6, 2.9, 4.5], "r²SCAN+rVV10": [0.29, 1.4, -0.6, 1.9, 3.7], "optB88-vdW": [0.25, 1.3, 0.4, 2.8, 4.4], "RPBE": [0.3, 1.27, 0.8, 3.1, 4.7], "bonds_at_the_saddle": "O–H 1.36 Å", "log10_prefactor": 14.2}, {"step": "2 OH* → H2O* + O*", "times": "2", "rev-vdW-DF2": [-0.26, 0.11, 12.1, 12.2, 12.2], "r²SCAN+rVV10": [-0.11, 0.26, 10.5, 10.9, 11.1], "optB88-vdW": [-0.26, 0.11, 12.1, 12.2, 12.2], "RPBE": [-0.53, 0.0, 13.0, 13.1, 13.1], "bonds_at_the_saddle": "O–H 1.32 Å, H–O 1.14 Å", "log10_prefactor": 13.2}, {"step": "H2O* → H2O(g)", "times": "2", "rev-vdW-DF2": [0.5, 0.5, 10.1, 10.8, 11.3], "r²SCAN+rVV10": [8.6, 9.6, 10.2], "optB88-vdW": [0.51, 0.51, 10.0, 10.7, 11.2], "RPBE": [0.08, 0.08, 13.0, 13.1, 13.1], "log10_prefactor": 15.2}]}, {"dose": "H2O2", "sum": "21/2 H2O2(g) + CCHC* → 3 CO2(g) + 11 H2O(g) + 4 O*", "steps": [{"step": "H2O2(g) → H2O2*", "times": "21/2", "rev-vdW-DF2": [-0.63, 0.0, 5.1, 5.1, 5.1], "r²SCAN+rVV10": [-0.79, 0.0, 5.1, 5.1, 5.1], "optB88-vdW": [-0.66, 0.0, 5.1, 5.1, 5.1], "RPBE": [-0.07, 0.0, 3.1, 3.1, 3.2]}, {"step": "CCHC* → CHC* + C*", "rev-vdW-DF2": [-0.02, 1.13, 2.1, 4.2, 5.6], "r²SCAN+rVV10": [-0.18, 1.13, 2.2, 4.2, 5.6], "optB88-vdW": [0.04, 1.13, 2.2, 4.2, 5.6], "RPBE": [0.07, 1.18, 1.6, 3.7, 5.2], "bonds_at_the_saddle": "C–C 2.15 Å", "log10_prefactor": 14.1}, {"step": "H2O2* → 2 OH*", "times": "21/2", "rev-vdW-DF2": [-2.84, 0.04, 12.0, 12.1, 12.1], "r²SCAN+rVV10": [-3.21, 0.04, 12.0, 12.0, 12.1], "optB88-vdW": [-2.83, 0.03, 12.0, 12.1, 12.1], "RPBE": [-2.35, 0.1, 11.3, 11.5, 11.6], "bonds_at_the_saddle": "O–O 1.52 Å", "log10_prefactor": 12.4}, {"step": "2 OH* → H2O* + O*", "times": "11", "values": "as above"}, {"step": "CHC* + O* → CHCO*", "rev-vdW-DF2": [-0.22, 1.61, -4.2, -1.2, 0.9], "r²SCAN+rVV10": [-0.03, 1.78, -6.0, -2.7, -0.3], "optB88-vdW": [-0.32, 1.57, -3.7, -0.8, 1.3], "RPBE": [-0.56, 1.57, -3.8, -0.9, 1.2], "bonds_at_the_saddle": "C–O 1.90 Å", "log10_prefactor": 13.0}, {"step": "CHCO* → CO* + CH*", "rev-vdW-DF2": [-1.19, 0.24, 11.0, 11.4, 11.7], "r²SCAN+rVV10": [-1.33, 0.2, 11.4, 11.8, 12.0], "optB88-vdW": [-1.13, 0.32, 10.1, 10.7, 11.0], "RPBE": [-1.11, 0.31, 10.2, 10.8, 11.1], "bonds_at_the_saddle": "C–C 1.59 Å", "log10_prefactor": 13.5}, {"step": "H2O* → H2O(g)", "times": "11", "values": "as above"}, {"step": "CH* + O* → HCO*", "rev-vdW-DF2": [0.4, 1.68, -4.6, -1.5, 0.7], "r²SCAN+rVV10": [0.52, 1.84, -6.3, -2.9, -0.4], "optB88-vdW": [0.36, 1.69, -4.6, -1.5, 0.7], "RPBE": [0.28, 1.66, -4.4, -1.3, 0.9], "bonds_at_the_saddle": "C–O 1.81 Å", "log10_prefactor": 13.3}, {"step": "HCO* → CO* + H*", "rev-vdW-DF2": [-1.08, 0.34, 10.3, 10.8, 11.2], "r²SCAN+rVV10": [-1.15, 0.31, 10.7, 11.2, 11.5], "optB88-vdW": [-1.01, 0.39, 9.8, 10.4, 10.9], "RPBE": [-1.15, 0.35, 10.2, 10.8, 11.2], "bonds_at_the_saddle": "C–H 1.19 Å", "log10_prefactor": 13.9}, {"step": "C* + O* → CO*", "rev-vdW-DF2": [-0.96, 1.84, -6.1, -2.7, -0.3], "r²SCAN+rVV10": [-0.79, 2.03, -8.2, -4.4, -1.8], "optB88-vdW": [-1.0, 1.84, -6.1, -2.7, -0.3], "RPBE": [-1.24, 1.8, -5.7, -2.4, 0.0], "bonds_at_the_saddle": "C–O 1.86 Å", "log10_prefactor": 13.5}, {"step": "CO* + O* → CO2*", "times": "3", "values": "as above"}, {"step": "CO2* → CO2(g)", "times": "3", "values": "as above"}, {"step": "H* + O* → OH*", "values": "as above"}]}]}, "competing_reactions": {"fastest_steps_of_each_reactant_and_ligand": {"Rh(CH2CHCH2)(CO)2*": [{"step": "Rh(CH2CHCH2)(CO)2* → Rh(CH2CHCH2)(CO)* + CO*", "rev-vdW-DF2": [-0.11, 0.25, 10.7, 11.1, 11.5], "r²SCAN+rVV10": [-0.1, 0.24, 10.8, 11.3, 11.6], "optB88-vdW": [-0.07, 0.26, 10.6, 11.1, 11.4], "RPBE": [-0.14, 0.22, 11.1, 11.5, 11.7], "bonds_at_the_saddle": "Rh–C 2.76 Å", "log10_prefactor": 13.4}, {"step": "Rh(CH2CHCH2)(CO)2* → Rh(CO)2* + CH2CHCH2*", "note": "Its top is the highest of several saddles.", "rev-vdW-DF2": [-0.18, 0.53, 7.6, 8.4, 9.0], "r²SCAN+rVV10": [-0.3, 0.5, 7.9, 8.7, 9.2], "optB88-vdW": [-0.08, 0.61, 6.8, 7.8, 8.4], "RPBE": [0.23, 0.93, 3.4, 4.9, 6.0], "bonds_at_the_saddle": "Rh–C 2.20 Å", "log10_prefactor": 13.1}, {"step": "Rh(CH2CHCH2)(CO)2* → Rh(CH2CHCH)(CO)2* + H*", "values": "as above"}, {"step": "Rh(CH2CHCH2)(CO)2* → Rh(CH2CHCH2)(CO)2(g)", "rev-vdW-DF2": [3.27, 3.27, -15.7, -9.8, -5.7], "r²SCAN+rVV10": [3.78, 3.78, -21.2, -14.3, -9.5], "optB88-vdW": [3.25, 3.25, -15.5, -9.7, -5.5], "RPBE": [1.63, 1.63, 1.7, 4.6, 6.6], "log10_prefactor": 18.9}], "H2O2*": [{"step": "H2O2* → 2 OH*", "values": "as above"}, {"step": "H2O2* → H2O2(g)", "rev-vdW-DF2": [0.63, 0.63, 9.1, 10.2, 10.9], "r²SCAN+rVV10": [0.79, 0.79, 7.4, 8.8, 9.7], "optB88-vdW": [0.66, 0.66, 8.9, 9.9, 10.7], "RPBE": [0.07, 0.07, 13.0, 13.1, 13.1], "log10_prefactor": 15.7}, {"step": "H2O2* → OOH* + H*", "note": "Its top isn't a converged saddle, but is held where a learned potential's was. In DFT further bonds parted beyond its top.", "rev-vdW-DF2": [-0.26, 9.1, 9.6, 10.0], "r²SCAN+rVV10": [-0.25, 0.42, 9.2, 9.7, 10.0], "optB88-vdW": [-0.24, 0.48, 8.6, 9.2, 9.6], "RPBE": [-0.1, 0.68, 6.5, 7.4, 8.1], "log10_prefactor": 13.4}], "CH2CHCH2*": [{"step": "CH2CHCH2* → CH2CHCH* + H*", "rev-vdW-DF2": [0.06, 0.53, 8.2, 9.0, 9.5], "r²SCAN+rVV10": [0.0, 0.5, 8.6, 9.3, 9.8], "optB88-vdW": [0.17, 0.66, 6.9, 7.9, 8.6], "RPBE": [0.19, 0.68, 6.7, 7.7, 8.4], "bonds_at_the_saddle": "C–H 1.60 Å", "log10_prefactor": 13.7}, {"step": "CH2CHCH2* + O* → CH2CHCH* + OH*", "rev-vdW-DF2": [0.35, 1.48, -1.2, 1.3, 3.0], "r²SCAN+rVV10": [0.28, 1.54, -1.8, 0.8, 2.6], "optB88-vdW": [1.61, -2.6, 0.1, 2.0], "RPBE": [0.49, 1.65, -3.0, -0.2, 1.7], "bonds_at_the_saddle": "C–H 1.45 Å, H–O 1.30 Å", "log10_prefactor": 14.3}], "CO*": [{"step": "CO* → CO(g)", "rev-vdW-DF2": [2.1, 2.1, -5.7, -1.9, 0.7], "r²SCAN+rVV10": [2.3, 2.3, -7.8, -3.7, -0.8], "optB88-vdW": [2.0, 2.0, -4.6, -1.0, 1.5], "RPBE": [1.58, 1.58, -0.2, 2.7, 4.6], "log10_prefactor": 16.6}, {"step": "CO* → C* + O*", "rev-vdW-DF2": [0.96, 2.8, -16.9, -11.8, -8.2], "r²SCAN+rVV10": [0.79, 2.83, -17.2, -12.1, -8.4], "optB88-vdW": [1.0, 2.84, -17.4, -12.2, -8.5], "RPBE": [1.24, 3.04, -19.5, -13.9, -10.0], "bonds_at_the_saddle": "C–O 1.86 Å", "log10_prefactor": 12.8}]}, "the_precursor_alone": {"about": "One dose and purge of the precursor on the clean face at 400 °C, in rev-vdW-DF2's simulation.", "gases_given_off_less_taken_up_per_nm2": {"CO(g)": 610, "C2H2(g)": 450, "H2(g)": 310, "Rh(CH2CHCH2)(CO)2(g)": -300, "CH3CHCH2(g)": 0.23}, "left_on_each_nm2": {"CCHC*": 3.6, "C2*": 0.52, "C*": 0.12}, "one_of_its_routes": "Rh(CH2CHCH2)(CO)2(g) → Rh(s) + 3/2 C2H2(g) + 2 CO(g) + H2(g)", "steps": [{"step": "Rh(CH2CHCH2)(CO)2(g) → Rh(CH2CHCH2)(CO)2*", "values": "as above"}, {"step": "Rh(CH2CHCH2)(CO)2* → Rh(CH2CHCH2)(CO)* + CO*", "values": "as above"}, {"step": "Rh(CH2CHCH2)(CO)* → Rh(CH2CHCH2)* + CO*", "rev-vdW-DF2": [0.08, 0.19, 10.6, 11.0, 11.2], "r²SCAN+rVV10": [0.12, 0.2, 10.5, 10.9, 11.1], "optB88-vdW": [0.13, 0.2, 10.5, 10.9, 11.1], "RPBE": [0.06, 0.21, 10.4, 10.8, 11.1], "bonds_at_the_saddle": "Rh–O 3.15 Å", "log10_prefactor": 12.6}, {"step": "Rh(CH2CHCH2)* → Rh* + CH2CHCH2*", "rev-vdW-DF2": [0.16, 0.38, 8.5, 9.1, 9.5], "r²SCAN+rVV10": [0.1, 0.34, 9.0, 9.5, 9.8], "optB88-vdW": [0.17, 0.41, 8.1, 8.8, 9.2], "RPBE": [0.56, 0.82, 3.8, 5.2, 6.2], "bonds_at_the_saddle": "Rh–C 2.18 Å", "log10_prefactor": 12.4}, {"step": "CH2CHCH2* → CH2CHCH* + H*", "values": "as above"}, {"step": "CH2CHCH* → CH2CHC* + H*", "values": "as above"}, {"step": "CH2CHC* → CHCHC* + H*", "values": "as above"}, {"step": "CHCHC* → CCHC* + H*", "values": "as above"}, {"step": "CCHC* → CHC* + C*", "values": "as above"}, {"step": "CHC* + H* → C2H2*", "rev-vdW-DF2": [-0.27, 0.7, 6.0, 7.3, 8.3], "r²SCAN+rVV10": [-0.17, 0.75, 5.4, 6.8, 7.8], "optB88-vdW": [-0.4, 0.7, 6.0, 7.3, 8.3], "RPBE": [-0.39, 0.7, 6.0, 7.3, 8.2], "bonds_at_the_saddle": "C–H 1.61 Å", "log10_prefactor": 13.5}, {"step": "CO* → CO(g)", "times": "2", "values": "as above"}, {"step": "C* + H* → CH*", "rev-vdW-DF2": [-0.28, 0.74, 5.5, 6.9, 7.8], "r²SCAN+rVV10": [-0.17, 0.82, 4.7, 6.2, 7.3], "optB88-vdW": [-0.35, 0.74, 5.5, 6.9, 7.9], "RPBE": [-0.37, 0.73, 5.6, 7.0, 8.0], "bonds_at_the_saddle": "C–H 1.61 Å", "log10_prefactor": 13.4}, {"step": "2 CH* → C2H2*", "times": "1/2", "rev-vdW-DF2": [0.46, 1.14, 0.6, 2.8, 4.3], "r²SCAN+rVV10": [0.57, 1.21, -0.1, 2.1, 3.7], "optB88-vdW": [0.4, 1.13, 0.7, 2.9, 4.4], "RPBE": [0.4, 1.13, 0.8, 2.9, 4.4], "bonds_at_the_saddle": "C–C 2.31 Å", "log10_prefactor": 12.8}, {"step": "C2H2* → C2H2(g)", "times": "3/2", "rev-vdW-DF2": [2.86, 2.86, -13.0, -7.8, -4.2], "r²SCAN+rVV10": [3.15, 3.15, -16.1, -10.4, -6.4], "optB88-vdW": [2.71, 2.71, -11.5, -6.6, -3.1], "RPBE": [2.1, 2.1, -5.0, -1.2, 1.5], "log10_prefactor": 17.3}, {"step": "2 H* → H2*, with no saddle by assumption", "note": "Many starts of H2* fell apart as they relaxed on the learned potential PET-MAD, so the simulation lets it split and rejoin with no saddle, beside any path that has one. DFT didn't test that.", "reaction_energy_eV": {"rev-vdW-DF2": 0.57, "r²SCAN+rVV10": 0.62, "optB88-vdW": 0.53, "RPBE": 0.53}}, {"step": "H2* → H2(g)", "rev-vdW-DF2": [0.47, 0.47, 9.4, 10.2, 10.7], "r²SCAN+rVV10": [0.65, 0.65, 7.4, 8.6, 9.3], "optB88-vdW": [0.39, 0.39, 10.3, 10.9, 11.3], "RPBE": [0.22, 0.22, 12.0, 12.3, 12.6], "log10_prefactor": 14.3}, {"step": "Rh* → Rh(s)", "values": "as above"}]}, "by_thermodynamics": {"about": "Each reactant's most favourable overall reaction by itself or with the film, whatever its rate, among the calculated solids and this network's gases, by rev-vdW-DF2's free energy at 300 °C.", "Rh(CH2CHCH2)(CO)2": {"reaction": "Rh(CH2CHCH2)(CO)2(g) → Rh(s) + 11/4 C(s) + CO2(g) + 5/4 CH4(g)", "electronic energy, and free energy at 200, 300 and 400 °C with each gas at 1 bar, in eV": {"rev-vdW-DF2": [-2.98, -3.39, -3.47, -3.55], "r²SCAN+rVV10": [-3.1, -3.51, -3.59, -3.67], "optB88-vdW": [-2.92, -3.33, -3.41, -3.49], "RPBE": [-2.18, -2.58, -2.67, -2.74]}, "agreement": "The functionals agree on the sign at 300 °C, where they differ by up to 0.92 eV, or 28% of its mean size."}, "H2O2": {"reaction": "1/2 Rh(s) + H2O2(g) → 1/2 RhO2(s) + H2O(g)", "electronic energy, and free energy at 200, 300 and 400 °C with each gas at 1 bar, in eV": {"rev-vdW-DF2": [-2.43, -2.3, -2.27, -2.24], "r²SCAN+rVV10": [-2.66, -2.53, -2.5, -2.47], "optB88-vdW": [-2.54, -2.41, -2.38, -2.35], "RPBE": [-2.05, -1.92, -1.89, -1.86]}, "agreement": "The functionals agree on the sign at 300 °C, where they differ by up to 0.61 eV, or 27% of its mean size."}}, "decomposition_in_the_gas": {"method": "Single points in Gaussian bases in our DFT code, on PBE0-D3(BJ) structures, for the single steps that a search with the learned potential OrbMol-v2 found likeliest. Saddles have transition-state theory's rates, and bonds that break without one a ceiling, from rejoining at every collision. The rates are for 10 Pa of the vapour in 100 Pa of N2, and are forward ones alone, so less is lost where the products rejoin. Surfaces, chains and routes of several steps aren't counted, and can be far faster. Against 5 measured rates of silanes' and aluminium alkyls' eliminations at high pressure, the rates were off by a mean factor of 18.1 in ωB97M-V, 19.8 in PBE0-D3(BJ) and 86.0 in r²SCAN-D4. As free-energy barriers, in ωB97M-V, 8 differences between them of over 0.2 eV (0.68 on average) were 29% off, and 100% had the right sign. So ωB97M-V missed our pass mark (tenfold, with differences under 50% off and 85% right in sign). No transition metal's rate was checked, nor the slowing at low pressure. These rates aren't in the simulation.", "Rh(CH2CHCH2)(CO)2": {"fastest_at_400_°C": "Rh(CH2CHCH2)(CO)2 → Rh(CH2CHCH2)(CO) + CO", "log10 of a ceiling on the calculated channels' forward rate per second at 200, 300 and 400 °C": {"ωB97M-V": [-1.3, 1.8, 3.7], "PBE0-D3(BJ)": [-3.8, 0.0, 2.5], "r²SCAN-D4": [-5.3, -1.3, 1.5], "ωB97M(2)": [-3.3, 0.4, 2.8], "CCSD(T)": [-2.2, 1.2, 3.3]}}, "H2O2": {"fastest_at_400_°C": "H2O2 → 2 OH", "doubts": ["The total lacks H2O2 → H2 + O2, which has no rate but may be faster."], "log10 of a ceiling on the calculated channels' forward rate per second at 200, 300 and 400 °C": {"ωB97M-V": [-11.9, -8.1, -5.5], "PBE0-D3(BJ)": [-11.1, -7.5, -4.9], "r²SCAN-D4": [-10.5, -7.0, -4.5], "ωB97M(2)": [-12.1, -8.3, -5.6], "CCSD(T)": [-11.5, -7.8, -5.2]}}}}, "simulated_growth": {"about": "Simulated every 25 °C. Growth is the metal's atoms a nm² in the last cycle, and counts from 0.15. It's unlimited, as in chemical vapour deposition, if it's over 30 or if a dose of the precursor by itself still deposits over a quarter as much after 200 to 1,900 s of it, on the shared steps, which lack any traps or routes that this cycle's add. That deposit may then still be changing, by tenfold or more. What one reactant deposits otherwise is named at about that share, and etching is a net loss of the metal. Such rates assume an endless supply of gas. Self-limited growth needn't be saturated, since the cycle may clear the residues that stop a reactant by itself. A window is where growth is self-limited, the metal's share of the deposit is within 9 at.% of the film's, the precursor doesn't go on depositing with its residues, and no foreign solid is named. One is named only if it's favoured at the end of every dose (in unlimited growth, of the precursor's), among the elements and the incomplete set of compounds, nearly all binary, that were calculated. The face also has to hold over one atom a nm² of each of its foreign elements, even if only in whole ligands, so a solid may be favoured within a window too. Of several, the one that gains most for each of its atoms is named, though another may be more stable. All four functionals put every checked deposition from a halide, a carbonyl or RuO4 too far uphill, by about half of its enthalpy's mean size, so a lack of growth, or etching, may be false even where they agree.", "doubt": "Its outcome depends on steps whose tops weren't found. The precursor's carbon has no sink in the model's main runs, so any that stays shuts the face, and limits the growth by assumption. A lack of deposition by the precursor alone, or a window's upper end, is therefore no sign that it's stable. In the other limit, if its carbon can also become graphite with no barrier, which may be too easy, the precursor alone first goes on depositing at 200 °C in rev-vdW-DF2. Only bare C atoms and chains become graphite, so any other fragments can jam the face, and delay that by over 100 K. Whether rev-vdW-DF2 has a window rests on which adsorbates are assumed to crowd each other.", "rev-vdW-DF2": {"°C": [100, 150, 200, 250, 300, 350, 400], "Rh in a cycle": [0, 0.054, 4.0, 5.1, 16, 80, 300], "Rh from the precursor alone, with no sink for its carbon": [0, 0, 0.053, 1.2, 13, 77, 300], "Rh from the precursor alone, if its residues can form solids, and its carbon graphite, with no barrier": [0, 0, 4.1, 6.1, 40, 430, 3400], "C left in broken ligands by its first dose": [7.2, 12, 12, 12, 12, 12, 12], "at_150_°C_where_the_cycles_give_no_growth": {"left_on_each_nm2": {"O*": 8.1, "CCHC*": 3.7, "CH3CO*": 0.22, "CH*": 0.079}, "most_limiting_step": "None was found within a few cycles, but making CCHC* → CHC* + C* ten times faster both ways helps later. Over the last 20 of 200 more cycles the mean growth is 0.083 with that haste, and 0.054 without. No other step was followed so long."}}, "r²SCAN+rVV10": {"outcomes": {"50 to 75 °C": "no growth of Rh, with solid C favoured", "100 to 125 °C": "self-limited growth, with solid C favoured", "150 to 175 °C": "no growth of Rh, with solid C favoured", "200 to 225 °C": "self-limited growth, with solid C favoured", "250 °C": "self-limited growth", "275 to 650 °C": "unlimited growth, with solid C favoured"}, "°C": [100, 150, 200, 250, 300, 350, 400], "Rh in a cycle": [0.2, 0.063, 0.4, 4.6, 9.7, 49, 220], "Rh from the precursor alone, with no sink for its carbon": [0.009, 0, 0.043, 0.53, 6.2, 46, 220], "Rh from the precursor alone, if its residues can form solids, and its carbon graphite, with no barrier": [0.009, 0, 0.085, 5.0, 18, 170, 1400], "earlier_cycles_that_did_grow_where_the_last_doesn't,_if_ten_or_more": {"175 °C": 10}, "C left in broken ligands by its first dose": [7.1, 7.9, 12, 12, 12, 12, 12], "at_75_°C_where_the_cycles_give_no_growth": {"left_on_each_nm2": {"H*": 13, "O*": 9.7, "RhO(CH2CHCH2)*": 3.2}, "most_limiting_step": "H* + O* → OH*, in the dose and purge of H2O2. Its barrier on the bare face is 1.40 eV. Made ten times faster both ways, it raises the growth a few cycles later from 0.016 to 0.23, the most of 16 tried that pile up no residue. Over the last 20 of 200 more cycles the mean growth is 0.19 with that haste, and 0.016 without."}}, "optB88-vdW": {"outcomes": {"50 to 125 °C": "no growth of Rh, with solid C favoured", "150 to 175 °C": "self-limited growth, with solid C favoured", "200 to 225 °C": "self-limited growth", "250 to 650 °C": "unlimited growth, with solid C favoured"}, "°C": [100, 150, 200, 250, 300, 350, 400], "Rh in a cycle": [0, 0.3, 4.2, 8.6, 73, 610, 3100], "Rh from the precursor alone, with no sink for its carbon": [0, 0.0088, 0.18, 4.6, 69, 610, 3100], "Rh from the precursor alone, if its residues can form solids, and its carbon graphite, with no barrier": [0, 0.0099, 4.2, 9.3, 90, 940, 6900], "C left in broken ligands by its first dose": [7.5, 12, 12, 12, 12, 12, 12], "at_125_°C_where_the_cycles_give_no_growth": {"left_on_each_nm2": {"O*": 9.2, "CCHC*": 3.0, "CHCHC*": 0.39, "CH3CO*": 0.33}, "most_limiting_step": "None was confirmed. Making Rh(CH2CHCH2)* → Rh* + CH2CHCH2* ten times faster both ways raises the growth a few cycles later from 0.0098 to 0.032, the most of 28 tried that pile up no residue, but that gain fades. Over the last 20 of 200 more cycles the mean growth is 0.011 with that haste, and 0.01 without. No other step was followed so long."}}, "RPBE": {"outcomes": {"50 to 150 °C": "no growth of Rh, with solid C favoured", "175 to 650 °C": "unlimited growth, with solid C favoured"}, "°C": [100, 150, 200, 250, 300, 350, 400], "Rh in a cycle": [0, 0.076, 0.86, 12, 67, 190, 370], "Rh from the precursor alone, with no sink for its carbon": [0, 0.015, 0.54, 9.2, 64, 180, 360], "Rh from the precursor alone, if its residues can form solids, and its carbon graphite, with no barrier": [0, 0.043, 4.3, 22, 390, 9000, 140000], "C left in broken ligands by its first dose": [8.1, 10, 10, 9.8, 8.8, 7.5, 6.5], "at_150_°C_where_the_cycles_give_no_growth": {"left_on_each_nm2": {"O*": 8.0, "CCHC*": 3.5, "CH*": 0.11}, "most_limiting_step": "CCHC* → CHC* + C*, in the dose and purge of H2O2. Its barrier on the bare face is 1.18 eV. Made ten times faster both ways, it raises the growth a few cycles later from 0.076 to 0.16, the most of 22 tried that pile up no residue. Over the last 20 of 200 more cycles the mean growth is 0.17 with that haste, and 0.076 without."}}, "rev-vdW-DF2, if every adsorbate crowds every other": {"50 to 175 °C": "no growth of Rh, with solid C favoured", "200 to 275 °C": "unlimited growth, with solid C favoured", "300 to 350 °C": "no growth of Rh, with solid RhO2 favoured", "375 to 650 °C": "unlimited growth, with solid C favoured"}}, "one_simulated_cycle": {"about": "Cycle 3 of rev-vdW-DF2's simulation at 225 °C, on each nm². Only the largest amounts are given.", "doses": [{"dose": "Rh(CH2CHCH2)(CO)2", "gases_given_off_less_taken_up": {"H2(g)": 8.1, "CO2(g)": 4.6, "Rh(CH2CHCH2)(CO)2(g)": -4.3, "CO(g)": 4.0, "C2H2(g)": 0.41, "H2O(g)": 0.17}, "left_after_its_purge": {"CCHC*": 4.0, "O*": 3.6}}, {"dose": "H2O2", "gases_given_off_less_taken_up": {"H2O2(g)": -62, "H2O(g)": 60, "O2(g)": 17, "CO2(g)": 12, "H2(g)": 4.0}, "left_after_its_purge": {"O*": 8.4}}]}, "simulated_window_up_to_400_°C": {"rev-vdW-DF2": "200 to 250 °C", "r²SCAN+rVV10": "250 °C", "optB88-vdW": "200 to 225 °C", "RPBE": "none", "agreement": "The functionals disagree on whether there is one.", "rev-vdW-DF2, if every adsorbate crowds every other": "none", "rev-vdW-DF2, if the steps whose tops weren't found have no barrier": "225 to 250 °C", "what the precursor's own deposition leaves of each window if its carbon can also become graphite with no barrier": {"rev-vdW-DF2": "none", "r²SCAN+rVV10": "none", "optB88-vdW": "none"}, "caveat": "Within rev-vdW-DF2's window, a long dose of the precursor by itself favours solid C. It might go on decomposing on that solid, which the model can't show, so a real window may end far lower.", "solids_within_a_cycle": "At 225 °C rev-vdW-DF2 favours solid C after Rh(CH2CHCH2)(CO)2, by 1.21 eV an atom; and RhO2 after H2O2, by 0.08 eV an atom. The model keeps such atoms on top, for another dose to remove, so a real film may be less pure, or that solid.", "self-limited growth, without the window's other conditions": {"rev-vdW-DF2": "175 to 250 °C", "r²SCAN+rVV10": "100 to 125 and 200 to 250 °C", "optB88-vdW": "150 to 225 °C", "RPBE": "none"}}}